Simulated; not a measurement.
{"formula": "Y5Cu2Te2", "space_group": "Cmce", "property": "magnetic ground state among collinear orders", "method": {"name": "r²SCAN+rVV10", "program": "dft", "known_error": "On metals with no moment on V to Ni or in an f shell in our tests, it told rightly whether a magnet has a net moment or is an antiferromagnet in 4 of 7, gave moments to 7 of 18 that have no magnetic order, and made weak magnets' moments several times too large. Its competing phases and elements may have used any of our builds. Put on one zero, their energies agreed within 0.13 meV per atom in nine of ten, but about one magnetic run in fifty ended in another state."}, "notes": ["The moments are spins alone, and a site's is that within a sphere whose radius is about 0.4 of its atom's shortest bond.", "A label such as Y1 counts that element's sites, in the structure's order.", "The values with spin–orbit coupling rest on a further run, with no atom moved and the spins started along c. All the others leave it out."], "caution": "Some of these results are doubtful; see the notes after them.", "values": {"magnetic_order": "ferromagnetic", "kind_of_order_is_decided_in_this_method": false, "net_moment_μB_per_formula_unit": 0.76, "magnetisation_T": 0.038, "site_moments_μB": {"Y1": 0.1, "Y2": 0.04}, "spin_polarisation_at_fermi_level_percent": -22, "with_spin_orbit": {"net_spin_moment_μB_per_formula_unit": 0.87}, "without_it_on_the_same_k_points": {"net_spin_moment_μB_per_formula_unit": 0.87}, "list_of_orders": [{"order": "parallel spins", "energy_meV_per_magnetic_atom": 0}, {"order": "no moments", "energy_meV_per_magnetic_atom": 8.1}]}, "structure": {"cell": {"a": 15.316, "b": 7.811, "c": 7.744}, "sites": [["Y", "4a", 0, 0, 0], ["Y", "16g", 0.1214, 0.1615, 0.3402], ["Cu", "8f", 0, 0.1288, 0.6265], ["Te", "8d", 0.206, 0, 0]], "relaxed_in": "r²SCAN+rVV10", "starting_structure": "a calculated one from the Alexandria database"}, "ground_state": {"method": "r²SCAN+rVV10", "program": "dft", "energy_above_hull_meV_per_atom": 28}, "notes_on_the_results": {"notes": ["By their coarse meshes of k-points, the list's energies can be several meV off.", "The polarisation is averaged over about 0.1 eV, and is negative since it favours the minority spin.", "Another structure of this formula, one built by analogy with a form of Y₅Ni₂Te₂, in space group Pnma, lies 25 meV per atom below the crystal.", "The magnetic order is undecided, since the lowest states are too close to rank with confidence. One of them has no moments, and the values are for another. DFT often gives a metal weak moments that the real one lacks, so this one's may not be real.", "This is the lowest state found from five collinear starts. The list's distances and energies, per magnetic atom, are from rougher runs with fewer k-points, on the structure relaxed from parallel spins. With the two compared states relaxed and with the full k-points, the best other state lies 3.8 meV per magnetic atom higher. Most of the moment lies outside the spheres of the atoms that count as magnetic, so these energies aren't couplings between those atoms' spins. The atoms that count as magnetic here are 1/5 of the Y."]}}